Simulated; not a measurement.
{"series": "Ions by the loss of F from AlMeₙF, in the gas", "what_changes": "the number of Me ligands, n", "about": "These values are gathered from the members' own records, and the series may have further members that aren't given here. A pair of members is compared in the methods that have both. The methods disagree on it if two put it in opposite orders, each by more than any stated margin, and it's otherwise too close to tell if one is within that margin. Signs are counted likewise. A percentage is null where the mean size is within the margin. Agreement between methods doesn't show that they're right.", "quantities": [{"quantity": "the threshold at 0 K of dissociative attachment, with the electron on what is lost, in eV", "methods_and_checks": ["A threshold is the least energy that an electron has to bring for the parts at rest, with no barrier or resonance calculated, and a negative one means that the step gives out energy. Single points in PySCF, in a triple-zeta basis with diffuse functions (quadruple zeta for CCSD(T)), on ωB97X-D3(BJ) structures, with a shared spin–orbit shift and, unless the value is vertical, zero-point energy. A member may never have been made. Each ion has the lowest form that any start reached. Other isomers weren't searched for, and may lie lower. Thresholds of attachment aren't checked against measurements."], "members": [{"member": "e⁻ + AlF → Al + F⁻", "ωB97M-V": 3.68, "PBE0-D3(BJ)": 3.48, "r²SCAN-D4": 3.54, "B2GP-PLYP-D3(BJ)": 3.54, "CCSD(T)": 3.61}, {"member": "e⁻ + AlMe2F → AlMe2 + F⁻", "ωB97M-V": 3.64, "PBE0-D3(BJ)": 3.44, "r²SCAN-D4": 3.5, "B2GP-PLYP-D3(BJ)": 3.53, "CCSD(T)": 3.62}], "agreement": {"margin": 0.05, "all methods": {"on_each_member's_sign": {"agree": 2, "disagree": 0}, "on_each_pair's_order": {"agree": 0, "disagree": 0, "too_close_to_tell": 1}}, "PBE0-D3(BJ) against ωB97M-V": {"on_each_member's_sign": {"agree": 2, "disagree": 0}, "on_each_pair's_order": {"agree": 0, "disagree": 0, "too_close_to_tell": 1}, "mean_difference": -0.2, "mean_absolute_difference_as_percent_of_the_mean_size": 5.5, "mean_absolute_difference_in_changes_between_members_as_percent_of_their_mean_size": null}, "r²SCAN-D4 against ωB97M-V": {"on_each_member's_sign": {"agree": 2, "disagree": 0}, "on_each_pair's_order": {"agree": 0, "disagree": 0, "too_close_to_tell": 1}, "mean_difference": -0.14, "mean_absolute_difference_as_percent_of_the_mean_size": 3.8, "mean_absolute_difference_in_changes_between_members_as_percent_of_their_mean_size": null}, "B2GP-PLYP-D3(BJ) against ωB97M-V": {"on_each_member's_sign": {"agree": 2, "disagree": 0}, "on_each_pair's_order": {"agree": 0, "disagree": 0, "too_close_to_tell": 1}, "mean_difference": -0.125, "mean_absolute_difference_as_percent_of_the_mean_size": 3.4, "mean_absolute_difference_in_changes_between_members_as_percent_of_their_mean_size": null}, "CCSD(T) against ωB97M-V": {"on_each_member's_sign": {"agree": 2, "disagree": 0}, "on_each_pair's_order": {"agree": 0, "disagree": 0, "too_close_to_tell": 1}, "mean_difference": -0.045, "mean_absolute_difference_as_percent_of_the_mean_size": 1.2, "mean_absolute_difference_in_changes_between_members_as_percent_of_their_mean_size": null}}}, {"quantity": "the threshold at 0 K of dissociative ionisation, in eV", "methods_and_checks": ["A threshold is the least energy that an electron has to bring for the parts at rest, with no barrier or resonance calculated, and a negative one means that the step gives out energy. Single points in PySCF, in a triple-zeta basis with diffuse functions (quadruple zeta for CCSD(T)), on ωB97X-D3(BJ) structures, with a shared spin–orbit shift and, unless the value is vertical, zero-point energy. A member may never have been made. Each ion has the lowest form that any start reached. Other isomers weren't searched for, and may lie lower. The check that follows covers only the members that are marked as within it. On 16 measured thresholds of dissociative ionisation (of halomethanes, three hydrides and three carbonyls), ωB97M-V is off by a mean of 0.25 eV (2.1%), which passes the limit of 3% that was set beforehand, as do its trends."], "members": [{"member": "e⁻ + AlF → Al⁺ + F + 2 e⁻", "ωB97M-V": 12.67, "PBE0-D3(BJ)": 12.79, "r²SCAN-D4": 12.98, "B2GP-PLYP-D3(BJ)": 12.77, "CCSD(T)": 12.92}, {"member": "e⁻ + AlMe2F → AlMe2⁺ + F + 2 e⁻", "ωB97M-V": 12.97, "PBE0-D3(BJ)": 12.85, "r²SCAN-D4": 13.05, "B2GP-PLYP-D3(BJ)": 12.99, "CCSD(T)": 13.13}], "agreement": {"margin": 0.05, "all methods": {"on_each_member's_sign": {"agree": 2, "disagree": 0}, "on_each_pair's_order": {"agree": 1, "disagree": 0}}, "PBE0-D3(BJ) against ωB97M-V": {"on_each_member's_sign": {"agree": 2, "disagree": 0}, "on_each_pair's_order": {"agree": 1, "disagree": 0}, "mean_difference": 0.0, "mean_absolute_difference_as_percent_of_the_mean_size": 0.9, "mean_absolute_difference_in_changes_between_members_as_percent_of_their_mean_size": 80.0}, "r²SCAN-D4 against ωB97M-V": {"on_each_member's_sign": {"agree": 2, "disagree": 0}, "on_each_pair's_order": {"agree": 1, "disagree": 0}, "mean_difference": 0.195, "mean_absolute_difference_as_percent_of_the_mean_size": 1.5, "mean_absolute_difference_in_changes_between_members_as_percent_of_their_mean_size": 76.7}, "B2GP-PLYP-D3(BJ) against ωB97M-V": {"on_each_member's_sign": {"agree": 2, "disagree": 0}, "on_each_pair's_order": {"agree": 1, "disagree": 0}, "mean_difference": 0.06, "mean_absolute_difference_as_percent_of_the_mean_size": 0.5, "mean_absolute_difference_in_changes_between_members_as_percent_of_their_mean_size": 26.7}, "CCSD(T) against ωB97M-V": {"on_each_member's_sign": {"agree": 2, "disagree": 0}, "on_each_pair's_order": {"agree": 1, "disagree": 0}, "mean_difference": 0.205, "mean_absolute_difference_as_percent_of_the_mean_size": 1.6, "mean_absolute_difference_in_changes_between_members_as_percent_of_their_mean_size": 30.0}}}, {"quantity": "the threshold at 0 K of dissociative attachment, with the electron on what remains, in eV", "methods_and_checks": ["A threshold is the least energy that an electron has to bring for the parts at rest, with no barrier or resonance calculated, and a negative one means that the step gives out energy. Single points in PySCF, in a triple-zeta basis with diffuse functions (quadruple zeta for CCSD(T)), on ωB97X-D3(BJ) structures, with a shared spin–orbit shift and, unless the value is vertical, zero-point energy. A member may never have been made. Each ion has the lowest form that any start reached. Other isomers weren't searched for, and may lie lower. Thresholds of attachment aren't checked against measurements."], "members": [{"member": "e⁻ + AlF → Al⁻ + F", "ωB97M-V": 6.69, "PBE0-D3(BJ)": 6.2, "r²SCAN-D4": 6.24, "B2GP-PLYP-D3(BJ)": 6.59, "CCSD(T)": 6.52}, {"member": "e⁻ + AlMe2F → AlMe2⁻ + F", "ωB97M-V": 6.05, "PBE0-D3(BJ)": 5.88, "r²SCAN-D4": 6.07, "B2GP-PLYP-D3(BJ)": 6.08, "CCSD(T)": 5.98}], "agreement": {"margin": 0.05, "all methods": {"on_each_member's_sign": {"agree": 2, "disagree": 0}, "on_each_pair's_order": {"agree": 1, "disagree": 0}}, "PBE0-D3(BJ) against ωB97M-V": {"on_each_member's_sign": {"agree": 2, "disagree": 0}, "on_each_pair's_order": {"agree": 1, "disagree": 0}, "mean_difference": -0.33, "mean_absolute_difference_as_percent_of_the_mean_size": 5.2, "mean_absolute_difference_in_changes_between_members_as_percent_of_their_mean_size": 50.0}, "r²SCAN-D4 against ωB97M-V": {"on_each_member's_sign": {"agree": 2, "disagree": 0}, "on_each_pair's_order": {"agree": 1, "disagree": 0}, "mean_difference": -0.215, "mean_absolute_difference_as_percent_of_the_mean_size": 3.7, "mean_absolute_difference_in_changes_between_members_as_percent_of_their_mean_size": 73.4}, "B2GP-PLYP-D3(BJ) against ωB97M-V": {"on_each_member's_sign": {"agree": 2, "disagree": 0}, "on_each_pair's_order": {"agree": 1, "disagree": 0}, "mean_difference": -0.035, "mean_absolute_difference_as_percent_of_the_mean_size": 1.0, "mean_absolute_difference_in_changes_between_members_as_percent_of_their_mean_size": 20.3}, "CCSD(T) against ωB97M-V": {"on_each_member's_sign": {"agree": 2, "disagree": 0}, "on_each_pair's_order": {"agree": 1, "disagree": 0}, "mean_difference": -0.12, "mean_absolute_difference_as_percent_of_the_mean_size": 1.9, "mean_absolute_difference_in_changes_between_members_as_percent_of_their_mean_size": 15.6}}}]}